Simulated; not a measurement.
{"formula": "Y2CuB4O10", "space_group": "P2_1/c", "property": "Bader charges", "method": {"name": "r²SCAN+U (U = 3 eV on Cu), with Bader's analysis of the density", "program": "our DFT code", "known_error": "In our tests on over 100 crystals, our DFT code's and VASP's mean charges of an element differed by 0.01 e in the median, and by about 0.3 e at most, in perchlorates, where our DFT code's match a calculation with all the electrons."}, "notes": ["Sites are numbered by element in the order of the structure's list, and are given only where an element's atoms differ by 0.05 e or more.", "A Bader charge is not an oxidation state: in a salt it's usually smaller, and in an alloy it also counts how the atoms share the space.", "Our own script averages the atoms' charges, and gives any maximum of the density on a bond between two like atoms of a non-metal or metalloid to those atoms.", "The remaining notes are on the crystal's structure and ground state.", "In our tests on ten oxides and oxychlorides of divalent Cu, the gap in r²SCAN with a U missed measured ones by 0.4 eV on average, and was from 1.0 too narrow to 0.4 too wide.", "r²SCAN+U can choose the wrong magnetic order, or give one to a crystal that really has none."], "caution": "The crystal's structure or ground state is in some doubt; see the notes after the results.", "structure": {"cell": {"a": 4.562, "b": 7.259, "c": 9.327, "beta": 90.56}, "sites": [["Y", "4e", 0.0035, 0.1038, 0.6657], ["Cu", "2a", 0, 0, 0], ["B", "4e", 0.4625, 0.734, 0.0824], ["B", "4e", 0.4705, 0.0983, 0.1604], ["O", "4e", 0.2159, 0.5899, 0.3365], ["O", "4e", 0.2332, 0.6123, 0.0429], ["O", "4e", 0.3228, 0.587, 0.6383], ["O", "4e", 0.3418, 0.1677, 0.2979], ["O", "4e", 0.3543, 0.2189, 0.0441]], "relaxed_in": "r²SCAN+U (U = 3 eV on Cu)", "starting_structure": "a guess, made by putting other elements into another crystal's structure, and relaxing or resizing it with learned potentials"}, "values": {"mean_charges_e": {"Y": 2.29, "Cu": 1.23, "B": 2.43, "O": -1.55}, "charges_of_unlike_sites_e": {"O1": -1.49, "O2": -1.53, "O3": -1.54, "O4": -1.61, "O5": -1.6}, "mean_basin_volumes_Å3": {"Y": 12.0, "Cu": 9.0, "B": 1.2, "O": 11.7}}, "ground_state": {"method": "r²SCAN+U", "program": "our DFT code", "energy_above_hull_meV_per_atom": 2, "magnetic_order": "ferromagnetic", "kind_of_order_is_decided_in_this_method": false}, "notes_on_the_results": {"notes": ["The remaining notes are on the crystal's structure and ground state.", "The magnetic order is undecided, since the lowest states are too close to rank with confidence."]}, "run_times": {"this_property": ["Our DFT code, r²SCAN+U single point with Bader charges (34 atoms, 120 k-points, spin-polarised): 69 s on 16 vCPUs (AMD EPYC)."]}}